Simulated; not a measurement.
{"formula": "Ca5Ge2Sb2", "space_group": "Cmce", "property": "electric field gradients and quadrupole couplings", "method": {"name": "r²SCAN+rVV10", "program": "dft", "known_error": "In our tests on 74 crystals, none a known magnet or with a U, 83 quadrupole couplings lay typically 10% from the measured ones, but small ones can be far off, and in four salts with nearly degenerate d orbitals Fe's Mössbauer splittings were mostly 1.6 to 3 times too large."}, "notes": ["The gradients are for atoms at rest. Vzz is the tensor's principal value of largest size. A coupling is the size of eQVzz/h, for the isotope's tabulated quadrupole moment Q (Stone, IAEA, INDC(NDS)-0833, 2021). A site's number counts its element's sites in the structure's order.", "Spin–orbit coupling is left out, which can move the gradients at and beside Sb. In our tests it moved some heavy elements' by next to nothing, and Bi's in Bi₂Se₃ by over half.", "The gradients are those of the magnetic state, whose order, uneven filling of the orbitals or slight distortion can give a site a gradient or an asymmetry that the structure's symmetry forbids. Where it makes a site's atoms differ, the largest is given. An NQR line leaves out the hyperfine field of that order, which would split it."], "caution": "Some of these results are doubtful; see the notes after them.", "structure": {"cell": {"a": 15.835, "b": 8.068, "c": 8.044}, "sites": [["Ca", "4a", 0, 0, 0], ["Ca", "16g", 0.1392, 0.1719, 0.3298], ["Ge", "8f", 0, 0.1077, 0.6084], ["Sb", "8d", 0.1993, 0, 0]], "relaxed_in": "r²SCAN+rVV10", "starting_structure": "a calculated one from the Alexandria database"}, "values": {"sites": {"Ca1": {"Vzz_1e21_V_per_m2": -2.59, "asymmetry": 0.09, "isotope": "43Ca", "quadrupole_coupling_size_MHz": 2.55, "highest_NQR_line_MHz": 0.547}, "Ca2": {"Vzz_1e21_V_per_m2": -2.02, "asymmetry": 0.11, "isotope": "43Ca", "quadrupole_coupling_size_MHz": 1.99, "highest_NQR_line_MHz": 0.426}, "Ge": {"Vzz_1e21_V_per_m2": -1.5, "asymmetry": 0.92, "isotope": "73Ge", "quadrupole_coupling_size_MHz": 7.12, "highest_NQR_line_MHz": 1.1}, "Sb": {"Vzz_1e21_V_per_m2": -2.47, "asymmetry": 0.56, "Vzz_axis": "at 73° to its shortest bond (to Ca)", "isotope": "121Sb", "quadrupole_coupling_size_MHz": 32.4, "highest_NQR_line_MHz": 9.23}}}, "ground_state": {"method": "r²SCAN+rVV10", "program": "dft", "energy_above_hull_meV_per_atom": 79, "magnetic_order": "ferromagnetic", "kind_of_order_is_decided_in_this_method": false}, "notes_on_the_results": {"notes": ["By Löwdin's projections, Sb's p orbital along the axis of Vzz holds 1.41 electrons, and the two across it 1.39 each on average. These counts move charge from anions to cations, so they compare only between sites with like neighbours, and to about 0.03 electron. In our tests an imbalance of under 0.2 electron followed the gradient poorly.", "At Ca1, Ca2 and Ge, a coarser mesh of k-points may change the gradient by up to a quarter, or by 0.04 × 10²¹ V/m² where it is small.", "Where the asymmetry is near 1, Vzz's sign and axis say little.", "The remaining notes are on the crystal's structure and ground state.", "The magnetic order is undecided, since a rougher run with opposed spins, which are slight within the atomic spheres, ended near or below parallel spins and wasn't followed up. DFT often gives a metal weak moments that the real one lacks, so this one's may not be real."]}, "run_times": {"this_property": ["r²SCAN+rVV10 single point with electric field gradients, 2 runs (18 atoms, spin-polarised): 71 s (200 k-points) and 3.2 min (360 k-points) on 16 vCPUs (Intel Xeon).", "r²SCAN+rVV10 single point (18 atoms, 200 k-points, spin-polarised): 70 s on 16 vCPUs (AMD EPYC).", "Together these used 89 vCPU-minutes."]}}